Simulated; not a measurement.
{"formula": "V5Si3", "space_group": "I4/mcm", "property": "relaxed structure and ground state", "method": {"name": "HSEsol", "program": "dft", "in_general": "The crystal is relaxed with density functional theory in a plane-wave PAW code, using HSEsol, a hybrid of PBEsol with a quarter of exact exchange at short range, with spin. DFT starts from a learned potential's guess (PET-MAD or PET-OMat) where that lies near the starting structure, and from the starting structure too where the guess goes far. A few collinear magnetic orders are tried wherever a moment survives, and the relaxation keeps the starting symmetry unless such an order lowers it. All this is at 0 K, for perfectly ordered crystals, without zero-point energy, spin–orbit coupling, a Hubbard U or long-range dispersion forces. Here r²SCAN relaxes each crystal first and searches its magnetic orders. HSEsol then relaxes it again on a coarser k-mesh, and its energy is corrected to the usual mesh by the change that r²SCAN shows between the two. In HSE06, where we tested it, that leaves an error of about 2 meV per atom in an insulator, and up to 20 in a metal. Where both functionals give a crystal no moments and a gap of over 0.15 eV, and r²SCAN shows that the coarser mesh displaces its structure, that is corrected in the same way.", "caveats": ["HSEsol keeps HSE06's screening length, which HSE06's authors chose partly by its agreement with 13 solids' measured band gaps."]}, "notes": ["HSEsol began from r²SCAN's result, and ran on a coarser k-mesh. Its energy is corrected to the usual mesh by the change that r²SCAN shows between the two, which in a metal leaves it uncertain by 5 to 20 meV per atom."], "structure": {"cell": {"a": 9.242, "c": 4.639}, "sites": [["V", "4b", 0, 0.5, 0.25], ["V", "16k", 0.0735, 0.2257, 0], ["Si", "4a", 0, 0, 0.25], ["Si", "8h", 0.1667, 0.6667, 0]], "relaxed_in": "HSEsol", "starting_structure": "a measured one from the Crystallography Open Database", "before_relaxation": {"space_group": "I4/mcm", "cell": {"a": 9.429, "c": 4.756}, "sites": [["V", "4b", 0, 0.5, 0.25], ["V", "16k", 0.074, 0.223, 0], ["Si", "4a", 0, 0, 0.25], ["Si", "8h", 0.17, 0.67, 0]]}}, "values": {"volume_Å3_per_atom": 12.38, "density_g_per_cm3": 5.68, "formation_energy_eV_per_atom": -0.708, "band_gap_eV": 0.0, "magnetic_order": "none"}, "measured": ["Measured at an unlisted temperature: a = 9.429 Å and c = 4.756 Å (Acta Chemica Scandinavica 9, 1107, 1955; COD 1539602). The relaxed volume is 6.3% smaller. In the measured cell, the relaxed fractional coordinates put every atom within 0.05 Å of its measured place."], "notes_on_the_results": {"notes": ["Relaxed V₅Si₃: space group I4/mcm, 16 atoms in the primitive cell, 12.38 Å³ per atom, 5.68 g/cm³", "Neighbours: V1 has 10 V (2 at 2.32 and 8 at 2.87 Å) and 4 Si at 2.47 Å. V2 has 6 Si at 2.43 to 2.67 Å and 9 V at 2.62 to 3.10 Å. Si1 has 2 Si at 2.32 Å and 8 V at 2.48 Å. Si2 has 10 V at 2.43 to 2.67 Å.", "Formation energy: −0.708 eV per atom, from bcc V (space group Im-3m, ferromagnetic in the lowest state that our search found in HSEsol, unlike the real metal) and Si (space group Fd-3m).", "Magnetism: no moments. No lower state with moments came from a search in r²SCAN, or from a start with high spins in HSEsol.", "r²SCAN had relaxed the crystal to 12.83 Å³ per atom.", "Band gap (HSEsol): none, so it is a metal."]}, "run_times": {"this_calculation": ["r²SCAN single point, 17 runs: from 7 s (16 atoms, 81 k-points) to 70 s (16 atoms, 160 k-points, spin-polarised, light settings) on 4 vCPUs, summing to 7.9 min.", "r²SCAN single point (16 atoms, 648 k-points): 15 s on 16 vCPUs (Intel Xeon).", "r²SCAN relaxation (16 atoms, 180 k-points, 6 steps): 16 s on 4 vCPUs (AMD EPYC 9R45).", "HSEsol single point, 3 runs (16 atoms, 81 k-points): from 1.8 min to 5.8 min (both of those: spin-polarised) on 16 vCPUs, summing to 9.4 min.", "HSEsol relaxation (16 atoms, 81 k-points, 6 steps): 5.2 min on 16 vCPUs (Intel Xeon).", "Together these used 4.5 vCPU-hours."]}}